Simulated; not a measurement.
{"formula": "Sr2NiIrGe2", "space_group": "Ibam", "property": "relaxed structure and formation energy", "method": {"name": "r²SCAN+rVV10", "program": "dft", "known_error": "On layered crystals in our tests, it missed measured formation enthalpies by 0.08 eV per atom and volumes by 1.9% on average. Its competing phases and elements may have used any of our builds. Put on one zero, their energies agreed within 0.13 meV per atom in nine of ten, but about one magnetic run in fifty ended in another state."}, "notes": ["A learned potential took the relaxation's first steps, and DFT finished it. No distortion of lower symmetry was looked for, except any that an order of spins or orbitals brings, so the crystal may be unstable against one.", "The values with spin–orbit coupling rest on a further run, with no atom moved. All the others leave it out.", "The hull is built from a list of measured and predicted phases of these elements, in the same method. Most of those were relaxed by a learned potential and then loosely by DFT, which in a few left the potential's cell as it was.", "In our tests the cohesive energies of 22 transition metals missed by 0.4 eV per atom on average, and a compound carries its elements' errors in proportion.", "The states at the Fermi level are averaged over about 0.1 eV.", "Our list of phases has no other structure of this formula, so none was compared."], "caution": "Some of these results are doubtful; see the notes after them.", "structure": {"cell": {"a": 5.655, "b": 17.604, "c": 5.829}, "sites": [["Sr", "8j", 0.248, 0.3474, 0], ["Ni", "4a", 0, 0, 0.25], ["Ir", "4b", 0.5, 0, 0.25], ["Ge", "8j", 0.2387, 0.0743, 0]], "relaxed_in": "r²SCAN+rVV10", "before_relaxation": {"source": "a calculated one from the Alexandria database", "space_group": "Ibam", "cell": {"a": 5.748, "b": 17.367, "c": 5.91}, "sites": [["Sr", "8j", 0.249, 0.346, 0], ["Ni", "4a", 0, 0, 0.25], ["Ir", "4b", 0.5, 0, 0.25], ["Ge", "8j", 0.2394, 0.0765, 0]]}}, "values": {"formation_energy_eV_per_atom": -0.576, "energy_above_hull_meV_per_atom": 32, "cohesive_energy_eV_per_atom": 4.66, "band_gap_eV": 0.0, "states_at_fermi_level_per_eV_per_atom": 0.44, "unenhanced_sommerfeld_coefficient_mJ_per_K2_per_mol_of_atoms": 1.05, "density_g_per_cm3": 6.54, "volume_Å3_per_atom": 24.18, "magnetic_order": "none", "formation_energy_with_spin_orbit_eV_per_atom": -0.57, "band_gap_with_spin_orbit_eV": 0.0, "states_at_fermi_level_with_spin_orbit_per_eV_per_atom": 0.44, "dimensions_of_bonding": 2, "is_polar": false, "nearest_neighbours_Å": {"Ni–Ge": 2.38, "Ir–Ge": 2.45, "Sr–Ge": 3.1}, "neighbours": {"Sr": "4 Ge (1 at 3.10, 1 at 3.19 and 2 at 3.22 Å), 2 Ir at 3.36 Å and 2 Ni at 3.37 Å", "Ni": "4 Ge at 2.38 Å, 2 Ir at 2.83 Å, 2 Ni at 2.91 Å and 4 Sr at 3.37 Å", "Ir": "4 Ge at 2.45 Å, 2 Ni at 2.83 Å, 2 Ir at 2.91 Å and 4 Sr at 3.36 Å", "Ge": "2 Ni at 2.38 Å, 2 Ir at 2.45 Å and 4 Sr (1 at 3.10, 1 at 3.19 and 2 at 3.22 Å)"}, "shortest_distances_of_other_pairs_Å": {"Ge–Ge": 3.76}, "lowest_mixture_of_other_formulas": [{"formula": "SrNiGe", "space_group": "Pnma", "share_of_atoms": 0.5, "formation_energy_eV_per_atom": -0.551, "structure_is_from": "the Materials Project"}, {"formula": "Sr3Ir4Ge4", "space_group": "I-43m", "share_of_atoms": 0.306, "formation_energy_eV_per_atom": -0.696, "structure_is_by_analogy": true}, {"formula": "Sr3Ir2Ge2", "space_group": "Pbcm", "share_of_atoms": 0.194, "formation_energy_eV_per_atom": -0.621, "structure_is_from": "Alexandria"}], "energy_above_that_mixture_meV_per_atom": 32}, "notes_on_the_results": {"notes": ["The strongest bonds, judged by their lengths, form layers, and the shortest contact between those is Sr–Sr at 4.45 Å.", "The formation energy is relative to fcc Sr (ferromagnetic in r²SCAN+rVV10, unlike the real metal; the moments lower that metal by about 8 meV per Sr atom), ferromagnetic fcc Ni, fcc Ir and diamond Ge.", "No lower state came from starting with parallel or opposed spins.", "The Sr–Sr contact of 4.45 Å isn't counted as a bond, but is at most 5% longer than the bonds in Sr metal, so the crystal's bonding may well be three-dimensional after all."]}, "run_times": {"relaxation_and_ground_state": ["The learned potential PET-OMat, first guess at the structure, which DFT may not use (12 atoms): 6 s on 4 vCPUs (AMD EPYC).", "r²SCAN+rVV10 single point, 3 runs (12 atoms): from 10 s (144 k-points, light settings) to 19 s (32 k-points, spin-polarised) on 4 vCPUs (AMD EPYC), summing to 41 s.", "r²SCAN+rVV10 single point, 8 runs (spin-polarised, light settings): from 11 s (12 atoms, 144 k-points) to 41 s (24 atoms, 60 k-points) on 16 vCPUs (AMD EPYC), summing to 3.0 min.", "r²SCAN+rVV10 relaxation, 2 runs (12 atoms): 19 s (288 k-points, 4 steps) and 22 s (147 k-points, 7 steps) on 16 vCPUs (AMD EPYC).", "r²SCAN+rVV10 single point with band energies (12 atoms, 147 k-points, bands at 143 k-points): 19 s on 16 vCPUs (AMD EPYC).", "r²SCAN+rVV10 single point with density of states (12 atoms, 64 k-points, 512-point k-mesh for the density of states): 13 s on 16 vCPUs (AMD EPYC).", "r²SCAN+rVV10+SOC single point with density of states (12 atoms, 64 k-points, 512-point k-mesh for the density of states): 37 s on 16 vCPUs (AMD EPYC).", "Together these used 80 vCPU-minutes."]}}